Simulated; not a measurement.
{"formula": "RbNa3Zn2Sn2", "space_group": "Pm", "property": "band gap", "method": {"name": "HSE06, without phonons or spin–orbit coupling, but for the values that name the coupling", "program": "dft", "known_error": "In our tests on 27 semiconductors to which it gave under 1 eV, HSE06 missed the measured gap by 0.2 eV on average."}, "notes": ["HSE06's band edges were sought on its k-mesh, at points where the ground state's bands lie at or near their edges, and where its own levels pointed to a narrower gap. So a place that symmetry doesn't fix is usually taken from those bands, and is only rough.", "The change that spin–orbit coupling makes to the gap is from HSE06 made self-consistent with it.", "Coordinates of k are in the reciprocal axes of the conventional cell."], "structure": {"cell": {"a": 6.106, "b": 5.745, "c": 7.044, "beta": 104.14}, "sites": [["Rb", "1a", 0, 0, 0], ["Na", "1a", 0.3743, 0, 0.6638], ["Na", "1b", 0.109, 0.5, 0.3702], ["Na", "1b", 0.7527, 0.5, 0.6799], ["Zn", "2c", 0.5709, 0.2541, 0.1889], ["Sn", "1a", 0.8118, 0, 0.4675], ["Sn", "1b", 0.3352, 0.5, 0.9047]], "relaxed_in": "r²SCAN", "starting_structure": "a calculated one from the Open Quantum Materials Database"}, "values": {"band_gap_eV": 0.2, "gap_type": "indirect", "valence_top_at": "near k = (0.5, 0.07, −0.5)", "conduction_bottom_at": "near k = (0.05, 0, 0.02)", "least_direct_gap_eV": 0.48, "least_direct_gap_at": "Γ", "band_gap_with_spin_orbit_eV": 0.21, "least_direct_gap_with_spin_orbit_eV": 0.49}, "ground_state": {"method": "r²SCAN", "program": "dft", "energy_above_hull_meV_per_atom": 60, "band_gap_eV": 0.09, "band_gap_with_spin_orbit_eV": 0.09, "magnetic_order": "none"}, "run_times": {"this_property": ["HSE06 single point with band energies, 5 runs (8 atoms): from 8 s (18 k-points, bands at 3 k-points) to 68 s (80 k-points, bands at 6 k-points) on 16 vCPUs, summing to 3.8 min.", "HSE06+SOC single point with band energies (8 atoms, 18 k-points, bands at 3 k-points): 81 s on 16 vCPUs (Intel Xeon).", "Together these used 83 vCPU-minutes."]}}